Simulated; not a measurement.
{"formula": "MgAu4Bi5", "space_group": "C2/m", "property": "Bader charges", "method": {"name": "r²SCAN+rVV10, with Bader's analysis of the density", "program": "our DFT code", "known_error": "In our tests on over 100 crystals, our DFT code's and VASP's mean charges of an element differed by 0.01 e in the median, and by about 0.3 e at most, in perchlorates, where our DFT code's match a calculation with all the electrons."}, "notes": ["Sites are numbered by element in the order of the structure's list, and are given only where an element's atoms differ by 0.05 e or more.", "A Bader charge is not an oxidation state: in a salt it's usually smaller, and in an alloy it also counts how the atoms share the space.", "Our own script averages the atoms' charges, and gives any maximum of the density on a bond between two like atoms of a non-metal or metalloid to those atoms.", "Electrons between the atoms, as in an electride, count as an atom's unless the density has a maximum there.", "The values leave out spin–orbit coupling."], "caution": "The crystal's structure or ground state is in some doubt; see the notes after the results.", "structure": {"cell": {"a": 17.111, "b": 4.442, "c": 7.345, "beta": 108.74}, "sites": [["Mg", "2a", 0, 0, 0], ["Au", "4i", 0.1567, 0, 0.2659], ["Au", "4i", 0.5101, 0, 0.7838], ["Bi", "2c", 0, 0, 0.5], ["Bi", "4i", 0.3304, 0, -0.0399], ["Bi", "4i", 0.3463, 0, 0.488]], "relaxed_in": "r²SCAN+rVV10", "starting_structure": "a calculated one from the Alexandria database"}, "values": {"mean_charges_e": {"Mg": 1.62, "Au": -0.87, "Bi": 0.37}, "charges_of_unlike_sites_e": {"Au1": -0.82, "Au2": -0.92, "Bi1": 0.33, "Bi2": 0.4, "Bi3": 0.36}, "mean_basin_volumes_Å3": {"Mg": 6.3, "Au": 26.7, "Bi": 30.2}}, "ground_state": {"method": "r²SCAN+rVV10", "program": "our DFT code", "energy_above_hull_meV_per_atom": 125, "magnetic_order": "none"}, "notes_on_the_results": {"notes": ["The remaining notes are on the crystal's structure and ground state.", "The crystal's relaxation moved far from the starting structure."]}, "run_times": {"this_property": ["Our DFT code, r²SCAN+rVV10 single point with Bader charges (10 atoms, 405 k-points): 24 s on 16 vCPUs (Intel Xeon)."]}}